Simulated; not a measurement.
{"formula": "Mg3As2", "space_group": "P4_2/nmc", "property": "orbital make-up of the electronic states", "method": {"name": "r²SCAN, with Löwdin's projections of the states", "program": "our DFT code", "known_error": "In our tests on 61 crystals, our DFT code and VASP agreed within 0.05 eV on a centre and 1 point on a share nine times in ten, but another choice of orbitals often changes a share by 10 to 60% of itself, and typically moves a centre by 0.1 eV, or by 0.3 for an early metal's d and 0.7 for a metal's p."}, "notes": ["Our DFT code projects the states on free atoms' orbitals, made orthogonal by Löwdin's method, and our own script averages over energy, so counts and shares are approximate.", "A shell's centre is the mean energy of the middle 80% of its filled states, over all its element's atoms, and its marks are the means around their 10% and 90% points. Its count includes its share of the bonds, so a formally empty shell has one too.", "Energies are from the valence-band top, and states are counted down to −17 eV. A shell may have gaps between its marks, so its centre is a mean and needn't be a level. Weight in a distant band can pull a mark far out, and the centre too.", "The shares of the highest filled and the lowest empty state are means over any states that are degenerate with them. Those within 0.3 eV can differ, since a flatter band nearby can outweigh that state.", "The remaining notes are on the crystal's structure and ground state.", "The gap in r²SCAN is typically 20 to 30% too narrow, by our tests."], "caution": "Some of these results are doubtful; see the notes after them.", "values": {"filled_shells": {"As 4s": {"electrons_per_atom": 1.8, "centre_eV": -9.94, "lower_mark_eV": -10.4, "upper_mark_eV": -8.1}, "As 4p": {"electrons_per_atom": 5.0, "centre_eV": -1.75, "lower_mark_eV": -3.6, "upper_mark_eV": -0.5}}, "shares_within_0.3_eV_of_the_valence_band_top_percent": {"As 4p": 97, "the rest": 3}, "shares_within_0.3_eV_of_the_conduction_band_bottom_percent": {"As 4p": 2, "As 4s": 2, "the rest": 96}, "shares_of_the_highest_filled_state_percent": {"As 4p": 97, "the rest": 3}, "shares_of_the_lowest_empty_state_percent": {"As 4s": 3, "As 4p": 1, "the rest": 96}}, "structure": {"origin_choice": 2, "cell": {"a": 8.728, "c": 12.445}, "sites": [["Mg", "8g", 0.25, 0.0275, 0.1219], ["Mg", "8g", 0.25, 0.5065, 0.381], ["Mg", "8g", 0.25, 0.5238, 0.8595], ["As", "4c", 0.75, 0.25, 0.5022], ["As", "4d", 0.25, 0.25, 0.481], ["As", "8f", 0.0066, 0.9934, 0.25]], "relaxed_in": "r²SCAN", "starting_structure": "a guess, made by putting other elements into another crystal's structure, and relaxing or resizing it with learned potentials"}, "ground_state": {"method": "r²SCAN", "program": "our DFT code", "energy_above_hull_meV_per_atom": 18, "magnetic_order": "none"}, "notes_on_the_results": {"notes": ["The rest of the states lies in shells that aren't named, such as most elements' outer s, or in no orbital, as between the atoms. At the conduction-band bottom it is so large that the named shells are a poor description. Most metals' empty p shells aren't projected on, so their neighbours' counts and shares take in part of that weight.", "The remaining notes are on the crystal's structure and ground state.", "The crystal lies 18 meV per atom above another structure of this formula, a measured one (COD 1011347) in space group Ia-3."]}, "run_times": {"this_property": ["Our DFT code, r²SCAN single point with density of states (40 atoms, 3×3×3 k-mesh, 245-point k-mesh for the density of states): 74 s on 16 vCPUs (Intel Xeon)."]}}